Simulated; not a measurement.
{"formula": "Na3AlO3", "space_group": "P2_1/c", "property": "electric field gradients and quadrupole couplings", "method": {"name": "r²SCAN", "program": "dft", "known_error": "In our tests on 74 crystals, 83 quadrupole couplings of various elements lay typically 10% from the measured ones, and within 25% four times in five, though small ones can be far off."}, "notes": ["The gradients are for atoms at rest. Vzz is the tensor's principal value of largest size. A coupling is the size of eQVzz/h, for the isotope's tabulated quadrupole moment Q (Stone, IAEA, INDC(NDS)-0833, 2021). A site's number counts its element's sites in the structure's order.", "The remaining notes are on the crystal's structure and ground state.", "The gap in r²SCAN is typically 20 to 30% too narrow, by our tests."], "values": {"sites": {"Na1": {"Vzz_1e21_V_per_m2": -1.21, "asymmetry": 0.23, "isotope": "23Na", "quadrupole_coupling_size_MHz": 3.03, "highest_NQR_line_MHz": 1.53}, "Na2": {"Vzz_1e21_V_per_m2": -0.91, "asymmetry": 0.18, "isotope": "23Na", "quadrupole_coupling_size_MHz": 2.29, "highest_NQR_line_MHz": 1.15}, "Na3": {"Vzz_1e21_V_per_m2": 1.49, "asymmetry": 0.76, "isotope": "23Na", "quadrupole_coupling_size_MHz": 3.76, "highest_NQR_line_MHz": 2.05}, "Al": {"Vzz_1e21_V_per_m2": 3.34, "asymmetry": 0.48, "Vzz_axis": "at 85° to its shortest bond (to O)", "isotope": "27Al", "quadrupole_coupling_size_MHz": 11.8, "highest_NQR_line_MHz": 3.41}, "O1": {"Vzz_1e21_V_per_m2": 2.22, "asymmetry": 0.62, "isotope": "17O", "quadrupole_coupling_size_MHz": 1.37, "highest_NQR_line_MHz": 0.386}, "O2": {"Vzz_1e21_V_per_m2": 1.04, "asymmetry": 0.54, "isotope": "17O", "quadrupole_coupling_size_MHz": 0.643, "highest_NQR_line_MHz": 0.183}, "O3": {"Vzz_1e21_V_per_m2": -1.21, "asymmetry": 0.54, "isotope": "17O", "quadrupole_coupling_size_MHz": 0.747, "highest_NQR_line_MHz": 0.213}}}, "structure": {"cell": {"a": 6.322, "b": 6.004, "c": 9.596, "beta": 93.41}, "sites": [["Na", "4e", 0.0783, 0.122, 0.1569], ["Na", "4e", 0.365, 0.1698, 0.9168], ["Na", "4e", 0.3696, 0.7086, 0.8116], ["Al", "4e", 0.1627, 0.5885, 0.0653], ["O", "4e", 0.1156, 0.0521, 0.3989], ["O", "4e", 0.2544, 0.6436, 0.5355], ["O", "4e", 0.3132, 0.0548, 0.6913]], "relaxed_in": "r²SCAN", "starting_structure": "a calculated one from the Alexandria database"}, "ground_state": {"method": "r²SCAN", "program": "dft", "energy_above_hull_meV_per_atom": 25, "magnetic_order": "none"}, "notes_on_the_results": {"notes": ["By Löwdin's projections, Al's p orbital along the axis of Vzz holds 0.48 electrons, and the two across it 0.47 each on average. These counts move charge from anions to cations, so they compare only between sites with like neighbours, and to about 0.03 electron. In our tests an imbalance of under 0.2 electron followed the gradient poorly."]}, "run_times": {"this_property": ["r²SCAN single point with electric field gradients (28 atoms, 120 k-points): 9 s on 16 vCPUs (Intel Xeon).", "r²SCAN single point (28 atoms, 120 k-points): 19 s on 16 vCPUs (Intel Xeon).", "Together these used 7.5 vCPU-minutes."]}}